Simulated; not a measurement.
{"formula": "Ra2CuMn(P2O7)2", "space_group": "P1", "property": "effective masses", "method": {"name": "r²SCAN+U without spin–orbit coupling or phonons, as the bare bands' conductivity masses, averaged over each edge's carriers at 300 K", "program": "The DFT code and BoltzTraP2 26.3.1"}, "notes": ["A carrier's mass is the harmonic mean over directions.", "The distance to the next band is the least at one k-point, among the states within 0.1 eV of the edge.", "The moments are held in their order, which a real crystal may have lost at 300 K. Another order, even of nearly the same energy, can halve or double a heavy mass.", "Values are capped at 50 mₑ. A heavier mass is only rough, and the interpolation's noise can make it far too light.", "These masses can depend strongly on the U, and with the same U two codes differed by a quarter in one of our tests. Real carriers in such a crystal may hop as small polarons, which are left out.", "The remaining notes are on the crystal's structure and ground state.", "Nearly all the compounds of Ra from which the hull is built are copies of like elements' compounds, so a missing competing phase is likelier than usual.", "r²SCAN binds monovalent Cu in oxides too weakly against divalent Cu and the metal, by about 0.1 eV for each Cu atom in our test against measurement. So it makes Cu₂O unstable against CuO and Cu, though the real one is stable.", "r²SCAN+U can choose the wrong magnetic order, or give one to a crystal that really has none."], "caution": "Some of these results are doubtful; see the notes after them.", "structure": {"cell": {"a": 5.337, "b": 7.516, "c": 7.76, "alpha": 102.7, "beta": 91.12, "gamma": 94.13}, "sites": [["Ra", "1a", 0, 0, 0], ["Ra", "1a", 0.4154, 0.5495, 0.8603], ["Cu", "1a", 0.0161, 0.1329, 0.5315], ["Mn", "1a", 0.4061, 0.3887, 0.3356], ["P", "1a", 0.501, 0.9674, 0.3366], ["P", "1a", 0.5081, 0.039, 0.7072], ["P", "1a", 0.9167, 0.5088, 0.1485], ["P", "1a", 0.9279, 0.5864, 0.5315], ["O", "1a", 0.1127, 0.437, 0.5243], ["O", "1a", 0.1402, 0.3897, 0.1302], ["O", "1a", 0.2822, 0.1573, 0.7174], ["O", "1a", 0.2987, 0.1098, 0.3508], ["O", "1a", 0.4448, 0.8104, 0.184], ["O", "1a", 0.4825, 0.8971, 0.5177], ["O", "1a", 0.5006, 0.931, 0.8492], ["O", "1a", 0.6585, 0.5069, 0.5394], ["O", "1a", 0.6691, 0.3917, 0.1372], ["O", "1a", 0.7588, 0.154, 0.7127], ["O", "1a", 0.7643, 0.0653, 0.3389], ["O", "1a", 0.9242, 0.6275, 0.0144], ["O", "1a", 0.9464, 0.6449, 0.3416], ["O", "1a", 1.0002, 0.7537, 0.6722]], "relaxed_in": "r²SCAN+U (U = 1.7 eV on Mn)", "starting_structure": "a guess, made by putting other elements into another crystal's structure, with its cell estimated from like compounds, by learned potentials and a fit to DFT's volumes"}, "values": {"electron_mass_mₑ": 30, "electron_masses_by_direction_mₑ": {"along a": 10, "at 12° from [01−1]": "over 50", "at 10° from [011]": "over 50"}, "electron_density_of_states_mass_mₑ": 15, "effective_density_of_conduction_states_at_300_K_per_cm3": 1.5e+21, "distance_to_the_next_conduction_band_of_its_spin_eV": 3.35, "hole_mass_mₑ": "over 50", "hole_masses_by_direction_mₑ": {"at 21° from [10−1]": "over 50", "at 4° from [101]": "over 50", "at 4° from the normal to the ac plane": "over 50"}, "hole_density_of_states_mass_mₑ": 19, "effective_density_of_valence_states_at_300_K_per_cm3": 2.1e+21, "distance_to_the_next_valence_band_of_its_spin_eV": 0.9}, "ground_state": {"method": "r²SCAN+U", "program": "dft", "energy_above_hull_meV_per_atom": 5, "magnetic_order": "antiferromagnetic"}, "notes_on_the_results": {"notes": ["Electrons: 10.2 mₑ along a, 850 at 12° from [01−1] and 1300 at 10° from [011], with a harmonic mean of 30.1. Their density-of-states mass, with all bands and valleys, is 15.1 mₑ. At the edge's own wavevector, the next band of its spin lies 4.10 eV higher. Among the states within 0.1 eV of the edge, that vertical distance falls to about 3.35 eV.", "Holes: 130 mₑ at 21° from [10−1], 160 at 4° from [101] and 1800 at 4° from the normal to the ac plane, with a harmonic mean of 210. Their density-of-states mass, with all bands and valleys, is 19.0 mₑ. At the edge's own wavevector, the next band of its spin lies 0.94 eV lower. Among the states within 0.1 eV of the edge, that vertical distance falls to about 0.90 eV.", "The gap of these bands, 0.67 eV, is well under HSE06's, 2.60, but HSE06 can overstate the gaps of such compounds, so either may be the nearer.", "The magnetic cell is twice as large as the crystal's primitive cell. That folds the bands, so the next band can be the same one, brought from another wavevector.", "The remaining notes are on the crystal's structure and ground state.", "The crystal has moments on Cu, which has no U, and in our tests on such compounds the gap in r²SCAN+U was typically a third of HSE06's."], "on_the_method": {"known_error": "We have no test on magnets or on bands as narrow as its electrons' and holes', whose masses depend strongly on the functional and the U, and whose real carriers often hop as small polarons."}}, "run_times": {"this_property": ["r²SCAN+U single point with band energies, 5 runs (44 atoms, 72 k-points, spin-polarised): from 2.9 min (bands at 1 k-point) to 28 min (bands at 320 k-points) on 16 vCPUs (Intel Xeon), summing to 79 min.", "BoltzTraP2, band interpolation and Boltzmann transport (44 atoms, 4 bands, 120 irreducible k-points): 2 s on 4 vCPUs (AMD EPYC).", "Together these used 21 vCPU-hours."]}}